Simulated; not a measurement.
{"property": "core-level binding energies and their shifts (XPS)", "surface": "hydroxylated α-Al₂O₃(0001), with 15.3 bridging OH per nm²", "species": "HfF4 (hafnium tetrafluoride), adsorbed whole. Its Hf is bonded to 3 O of the surface. It accepts 3 hydrogen bonds.", "structure_from": "r²SCAN+rVV10 in our DFT code relaxed it, after a search with a learned potential. It's the lowest structure found in which the adsorbate stays whole, and its reactions, which may lead lower, weren't searched for. In that functional it lies at -2.50 eV from the clean slab and the free adsorbate.", "series": ["Core levels after adsorption of compounds of Hf on hydroxylated α-Al₂O₃(0001), with 15.3 bridging OH per nm², changing the ligands", "Core levels after adsorption of the compounds MF4 on hydroxylated α-Al₂O₃(0001), with 15.3 bridging OH per nm², changing the central atom M", "Core levels after adsorption of HfF4 on hydroxylated crystalline oxides, changing the oxide", "Core levels after adsorption of HfF4 on the metals, nitrides and oxides that meet in selective deposition, changing the surface"], "slab": "The slab was cut from the bulk crystal, with 4 Al–O₃–Al layers, of which the lowest is held. Each outer Al was replaced by three H. Its back is bare and relaxed. Here its cell has 49 Al, 84 O, 21 H, Hf and 4 F in all, on 1.37 nm², which makes 0.73 of the added species per nm².", "definition": "A binding energy is the energy that takes one electron out of that atom's core shell, with the other electrons relaxed and the nuclei held, as in the main line of an X-ray photoelectron spectrum (XPS). It counts from the clean face's vacuum level, with the substrate's own lines held where they are on the clean face, as spectra are aligned in practice. A measured spectrum counts from the sample's Fermi level, and so lies several eV lower, so it's the distances between the lines here, the substrate's included, that compare with one. A shift is this line less the other, so that a positive one is a higher binding energy. Its initial-state part is the change in the depth of the shell's Kohn–Sham level without a hole, and its final-state part is the rest, which is negative where the hole is better screened. Satellites, multiplets and vibrations are left out.", "method": "Plane-wave PAW DFT in VASP 6.6.1, in r²SCAN, HSE06 and PBEsol, all on that one structure, with a cutoff of 450 eV, real-space projectors, Gaussian smearing of 0.05 eV, the Γ point, and the Coulomb kernel cut off across the vacuum. The PAW files are Al_GW, O, H, Hf_sv_GW and F. Each energy is the difference of two self-consistent total energies, with and without the hole (ΔSCF). The hole is spherical and has no spin, and the rest of the core is frozen. The runs have no spin. The electron leaves the slab. Our own classical correction turns the thin slab, with a hole in every cell, into a thick solid with one hole. It treats the hole as a charge in a layered dielectric (after Komsa and Pasquarello, Phys. Rev. Lett. 110, 095505, 2013), whose permittivity is the slab's own answer to a field in r²SCAN. With a hole the bands' fillings are held, with few or no empty bands, so VASP's warnings of too few bands and of their order are expected. The energy is minimised until a step gains under 3 meV, or for at most 16 steps (twice, if those still gain over 30), in PBEsol from the ground state's orbitals, and then in each other functional from the last one's. That aims at the state which grows out of the ground state, though where the hole pulls an empty level down, electrons can drift into it. Charges are Bader's, from critic2, and count the hole's own. They're only a rough guide to a shift, since a hole makes its atom's basin swell, and the border between two atoms of one element moves easily. So a species' gain of Bader electrons overstates what the hole draws from the slab, most of all where its atom is bonded to the surface. A bond here is a distance within about 0.4 Å of the sum of two covalent radii.", "scale": "The calculation gives only differences, so each functional is made to match one measured line of each element, which no shift depends on: Hf 4f7/2 at 14.2 eV from the Fermi level in hafnium (as given by the X-Ray Data Booklet), with HSE06 made to match r²SCAN on HfCl4 gas instead; F 1s at 694.31 eV in HF gas (as given by Beach, 1985); O 1s at 539.9 eV in H2O gas (as given by Ozaki et al., 2016); Al 2p3/2 at 72.7 eV from the Fermi level in aluminium (as given by Preobrajenski et al., 2021), with HSE06 made to match r²SCAN on AlCl3 gas instead. ", "known_errors": "Our lab check was on OH, water and small molecules on oxides, half of them on TiO₂. r²SCAN missed 14 measured shifts between two lines of one element in one sample by 0.30 eV on average, or 11% of their mean size (HSE06 by 0.31 eV and PBEsol by 0.29 eV), and by 1.1 at most, and had the right sign in 14 of the 14 of 0.2 eV or more. It missed 4 distances between lines of unlike elements by 0.34 eV on average, or 0.16% (HSE06 by 0.26 eV and PBEsol by 0.53 eV), and by 0.5 at most. That met our own marks. It had no case like this one, with such a species on this sort of substrate, so these values' errors may be larger. A transition metal's own line in a compound is less sure: r²SCAN missed 6 measured shifts of Ti, Cr, Fe and Co between gases by 0.45 eV on average, or 18% (HSE06 by 0.30 eV). The scale of Hf and Al is set in a metallic crystal, and carries over to other materials less well. On such scales r²SCAN's binding energies of gases were off from measurements by -0.1 to +0.1 eV for Sn, -1.2 to -0.3 eV for Ti, -1.1 to -0.3 eV for Cr, +0.3 to +0.4 eV for Fe and +0.2 to +0.9 eV for Co (at most 0.3%), and no other element was tested. A distance between such a line and another element's has that error too, and shifts between like compounds should be surer. On the molecules by which we chose the PAW files, r²SCAN's shifts differed on average from those of all-electron PySCF, whose whole core relaxes, by 0.04 eV for Hf (2%; 3 molecules; 0.25 eV in the final-state part alone), 0.03 eV for F (3%; 8 molecules; 0.01 eV in the final-state part alone), 0.03 eV for O (2%; 8 molecules; 0.05 eV in the final-state part alone) and 0.15 eV for Al (6%; 6 molecules; 0.09 eV in the final-state part alone). In tests on a few insulators and semiconductors, a line moved by 0.03 eV on average and 0.16 at most with the holes twice as far apart, at the same coverage (21 holes, in PBEsol); by 0.03 eV on average and 0.10 at most with a thicker slab (9 holes, in PBEsol); by 0.01 eV on average and 0.08 at most with a finer k-mesh (15 holes, in PBEsol); by 0.03 eV on average and 0.13 at most with a cutoff of 600 eV and exact projectors (9 holes, in r²SCAN). Between our thin slabs of one compound, the distance of the substrate's own lines from each other varies by up to about 0.4 eV (0.7 in SrTiO₃). No shift of a surface species from a free molecule was checked against measurements, and such a one also has the error of the face's vacuum level. The lines are for this coverage, and include the field of the species in the other cells. In three PBEsol tests outside metals, a quarter of the coverage moved a line by 0.14 to 0.37 eV, or 14 to 27% of the species' change to the vacuum level. A line also depends on its structure: bonds 0.02 Å shorter moved one molecule's Hf 4f by 0.22 eV.", "substrate": {"about": "Its own lines are of a hole on one atom near the clean slab's middle, which is only 4 Å under its outermost atoms, moved by their initial-state shifts to the mean of that element's atoms there.", "binding_energy_eV": {"Al 2p3/2": {"r²SCAN": 77.52, "HSE06": 77.42, "PBEsol": 77.28}, "O 1s": {"r²SCAN": 534.24, "HSE06": 534.16, "PBEsol": 534.34}}, "standard_deviation_of_those_atoms'_levels_in_r²SCAN_eV": {"Al": 0.13, "O": 0.04}, "electronic_permittivity_in_the_slab's_middle_in_r²SCAN": 3.1, "change_of_the_vacuum_level_from_the_clean_face's_in_r²SCAN_eV": 2.02}, "lines": [{"line": "Hf 4f7/2", "atom": "Hf1", "which_is": "Hf in HfF4, bonded to 4 F, and to 3 O of the surface", "atoms_like_it_with_itself": 1, "bond_lengths_ang": {"F": [1.91, 1.97, 1.97, 1.98], "surface O": [2.37, 2.37, 2.38]}, "height_over_the_clean_face's_outermost_heavy_atom_ang": 1.9, "binding_energy_eV": {"r²SCAN": 20.85, "HSE06": 20.85, "PBEsol": 20.45}, "shifts": [{"from": "free HfF4's Hf bonded to 4 F", "eV": {"r²SCAN": -4.36, "HSE06": -4.43, "PBEsol": -4.4}, "initial-state_part_in_r²SCAN_eV": -2.84, "final-state_part_in_r²SCAN_eV": -1.52}], "in_r²SCAN": {"bader_charge_without_and_with_the_hole_e": [2.75, 2.98], "species'_gain_of_bader_electrons_with_the_hole": 0.29, "correction_for_the_hole's_images_already_included_eV": 2.45}}, {"line": "F 1s", "atom": "F2", "which_is": "F in HfF4, bonded to Hf", "atoms_like_it_with_itself": 1, "bond_lengths_ang": {"Hf": [1.91]}, "height_over_the_clean_face's_outermost_heavy_atom_ang": 3.8, "binding_energy_eV": {"r²SCAN": 687.51, "HSE06": 687.42, "PBEsol": 687.58}, "shifts": [{"from": "free HfF4's F bonded to Hf", "eV": {"r²SCAN": -5.08, "HSE06": -5.18, "PBEsol": -5.04}, "initial-state_part_in_r²SCAN_eV": -4.1, "final-state_part_in_r²SCAN_eV": -0.98}], "in_r²SCAN": {"bader_charge_without_and_with_the_hole_e": [-0.69, 0.05], "species'_gain_of_bader_electrons_with_the_hole": 0.16, "correction_for_the_hole's_images_already_included_eV": 2.66}}, {"line": "F 1s", "atom": "F3", "which_is": "F in HfF4, bonded to Hf", "atoms_like_it_with_itself": 3, "bond_lengths_ang": {"Hf": [1.97]}, "hydrogen_bonds": ["accepted from O, 1.74 Å from the H"], "height_over_the_clean_face's_outermost_heavy_atom_ang": 2.1, "binding_energy_eV": {"r²SCAN": 688.23, "HSE06": 688.13, "PBEsol": 688.27}, "shifts": [{"from": "free HfF4's F bonded to Hf", "eV": {"r²SCAN": -4.37, "HSE06": -4.47, "PBEsol": -4.35}, "initial-state_part_in_r²SCAN_eV": -3.23, "final-state_part_in_r²SCAN_eV": -1.14}], "in_r²SCAN": {"bader_charge_without_and_with_the_hole_e": [-0.74, 0.02], "species'_gain_of_bader_electrons_with_the_hole": 0.14, "range_of_the_like_atoms'_initial-state_shifts_from_this_one_eV": [-0.01, 0.1], "correction_for_the_hole's_images_already_included_eV": 2.46}}, {"line": "O 1s", "atom": "O4", "which_is": "surface O bonded to H and 2 Al, and to Hf of the species", "atoms_like_it_with_itself": 3, "bond_lengths_ang": {"H": [0.98], "Al": [1.87, 1.98], "species Hf": [2.38]}, "hydrogen_bonds": ["donated to O, 2.11 Å from the H", "donated to O, 2.06 Å from the H"], "height_over_the_clean_face's_outermost_heavy_atom_ang": 0.0, "binding_energy_eV": {"r²SCAN": 535.95, "HSE06": 535.89, "PBEsol": 535.91}, "shifts": [{"from": "the substrate's own line", "eV": {"r²SCAN": 1.71, "HSE06": 1.74, "PBEsol": 1.57}, "initial-state_part_in_r²SCAN_eV": 1.1, "final-state_part_in_r²SCAN_eV": 0.61}], "in_r²SCAN": {"bader_charge_without_and_with_the_hole_e": [-1.5, -0.92], "range_of_the_like_atoms'_initial-state_shifts_from_this_one_eV": [-0.02, 0.04], "correction_for_the_hole's_images_already_included_eV": 2.2}}], "agreement_of_the_functionals": {"shifts_whose_sign_they_agree_on": 4, "shifts_whose_sign_they_disagree_on": 0, "their_mean_span": "0.12 eV, or 3% of the shifts' mean size"}, "clean_face's_top_atoms'_binding_energies_in_r²SCAN_eV": ["O bonded to H and 2 Al, 0.0 Å deep: 535.89", "O bonded to 4 Al, 2.2 Å deep: 534.48"], "structure": {"about": "In Å, with z along the outward normal. The atoms with lines are numbered, and the rest of the species and the slab's nearest atoms follow.", "cell_ang": [[12.576, 0.0, 0.0], [-6.288, 10.891, 0.0], [0.0, 0.0, 21.0]], "atoms": ["Hf1 0.00 0.00 0.00", "F2 0.01 -0.01 1.91", "F3 1.62 1.10 0.21", "O4 -1.13 -0.91 -1.88", "F 0.17 -1.96 0.22", "F -1.78 0.81 0.23", "H -1.03 -1.89 -1.87", "H 0.56 -3.07 -1.03", "H 2.44 1.98 -1.05", "H -2.99 1.16 -1.03", "Al -2.71 -0.48 -2.79", "Al -0.01 0.00 -3.22", "H 2.14 0.07 -1.85", "O -0.26 1.42 -1.88", "O 1.36 -0.51 -1.88", "H -1.16 1.79 -1.87", "O 0.65 -3.17 -1.99", "O 2.39 2.19 -2.00", "O -3.07 1.06 -1.98", "O -1.58 0.46 -4.06", "O -2.41 -1.94 -4.03", "O 0.41 -1.58 -4.06", "O -3.84 -1.59 -1.94", "O -2.15 -3.61 -1.90", "H -3.77 -1.78 -1.00", "H -2.53 -3.70 -1.02", "Al 1.80 -2.06 -2.80", "H -1.90 3.88 -1.01", "H 4.50 -0.25 -1.03", "Al 0.85 2.58 -2.79"]}, "run_times": ["the ground state of a slab in VASP, in PBEsol and then r²SCAN and then HSE06, with its answer to a field (159 atoms): 2,001 s on 16 vCPUs (Intel Xeon).", "a core hole of a slab in VASP, in PBEsol and then r²SCAN and then HSE06, 4 runs (159 atoms): 900 to 2,540 s each on 16 vCPUs (AMD EPYC, Intel Xeon)."]}